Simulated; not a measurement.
{"formula": "SrCu2F8", "space_group": "I-4", "property": "spin–orbit splittings at the band edges", "method": {"name": "r²SCAN with spin–orbit coupling", "program": "dft", "known_error": "In our tests on 11 semiconductors with no atom heavier than tellurium, r²SCAN's split-off energies were typically 5% under the measured ones (in Carrier and Wei, arXiv:cond-mat/0403409), while its gaps are usually too narrow, and its spin splittings have had only one test against measurement (Sakano et al., arXiv:1205.3005)."}, "notes": ["The bands, and so the gap, were made self-consistent with spin–orbit coupling, with no atom moved.", "Coordinates of k are in the reciprocal axes of the conventional cell.", "The remaining notes are on the crystal's structure and ground state.", "In our tests on oxides and fluorides of Cu or Ag that is beyond divalent, the gap in r²SCAN was typically 45 to 65% narrower than HSE06's, which may itself be too wide."], "values": {"r²SCAN_gap_without_the_coupling_eV": 1.86, "r²SCAN_gap_with_the_coupling_eV": 1.84, "valence_top_at": "zone-boundary point k = (0.5, 0.5, 0.5)", "conduction_bottom_at": "zone-boundary point k = (0.5, 0.5, 0)", "valence_spin_splitting_meV": 26, "conduction_spin_splitting_meV": 0, "conduction_spin_splitting_coefficient_α_eV_Å": "under 0.05"}, "structure": {"cell": {"a": 9.149, "c": 6.821}, "sites": [["Sr", "2a", 0, 0, 0], ["Sr", "2c", 0, 0.5, 0.25], ["Cu", "8g", 0.1591, 0.2168, 0.622], ["F", "8g", 0.0174, 0.8296, 0.7004], ["F", "8g", 0.0506, 0.7799, 0.2781], ["F", "8g", 0.1, 0.3878, 0.5458], ["F", "8g", 0.1647, 0.2489, 0.0295]], "relaxed_in": "r²SCAN", "starting_structure": "a guess, made by putting other elements into a known structure and scaling its cell"}, "ground_state": {"method": "r²SCAN", "program": "dft", "energy_above_hull_meV_per_atom": 50, "magnetic_order": "none"}, "notes_on_the_results": {"notes": ["Without the coupling, neither edge is a threefold level that lies clear of the other bands, so no split-off energy is given.", "Spins at the valence edge: the band's two branches lie 26 meV apart, with their spins along [0 0 1]. The edge is a valley away from the k-points at which time reversal makes them meet, so it has no linear coefficient.", "Spins at the conduction edge: the band's two branches lie within 1 meV of each other. Near the zone-boundary point k = (0.5, 0.5, 0) they have no splitting that is linear in k, or one with a coefficient under 0.05 eV Å. The fit gives about 0.006, which is too small to be resolved here."]}, "run_times": {"this_property": ["r²SCAN+SOC single point with band energies (22 atoms, 32 k-points, with a search for the band edges over many further k-points): 70 s on 16 vCPUs (Intel Xeon)."]}}